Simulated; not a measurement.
{"formula": "Au2Zn3", "space_group": "P-3m1", "property": "orbital make-up of the electronic states", "method": {"name": "r²SCAN, with Löwdin's projections of the states", "program": "our DFT code", "known_error": "In our tests on 61 crystals, our DFT code and VASP agreed within 0.05 eV on a centre and 1 point on a share nine times in ten, but another choice of orbitals often changes a share by 10 to 60% of itself, and typically moves a centre by 0.1 eV, or by 0.3 for an early metal's d and 0.7 for a metal's p."}, "notes": ["Our DFT code projects the states on free atoms' orbitals, made orthogonal by Löwdin's method, and our own script averages over energy, so counts and shares are approximate.", "A shell's centre is the mean energy of the middle 80% of its filled states, over all its element's atoms, and its marks are the means around their 10% and 90% points. Its count includes its share of the bonds, so a formally empty shell has one too.", "In our tests against measurement (in arXiv:1505.05245 and arXiv:2007.11150), r²SCAN put the d states of Zn and Cd 1.6 to 3.2 eV too high.", "Energies are from the Fermi level, and states are counted down to −12 eV, or −17 for Zn 3d. A shell may have gaps between its marks, so its centre is a mean and needn't be a level. Weight in a distant band can pull a mark far out, and the centre too.", "Densities of states are of both spins, and are converged to about 5%, except beside narrow peaks and in dips. Those at the Fermi level are averaged over about 0.1 eV, so beside a steep edge they take in its tail.", "These states are calculated without spin–orbit coupling, which would split Au 5d."], "caution": "Some of these results are doubtful; see the notes after them.", "values": {"filled_shells": {"Au 5d": {"electrons_per_atom": 9.8, "centre_eV": -5.11, "lower_mark_eV": -7.2, "upper_mark_eV": -3.8}, "Zn 3d": {"electrons_per_atom": 10.0, "centre_eV": -7.46, "lower_mark_eV": -8.0, "upper_mark_eV": -6.4}}, "states_at_the_fermi_level_per_eV_per_atom": 0.29, "mean_states_per_eV_per_atom_in_ranges_from_the_fermi_level": {"−1.5 to 0 eV": 0.3, "−0.3 to 0 eV": 0.32, "0 to 0.3 eV": 0.28, "0 to 1.5 eV": 0.21}, "shares_at_the_fermi_level_percent": {"Au 5d": 7, "Zn 3d": 1, "the rest": 92}, "states_at_the_fermi_level_per_eV_per_atom_of_its_element": {"Au 5d": 0.049, "Zn 3d": 0.006}}, "structure": {"cell": {"a": 4.307, "c": 5.346}, "sites": [["Au", "2d", "1/3", "2/3", 0.1663], ["Zn", "1a", 0, 0, 0], ["Zn", "2d", "1/3", "2/3", 0.6429]], "relaxed_in": "r²SCAN", "starting_structure": "a calculated one from the Alexandria database"}, "ground_state": {"method": "r²SCAN", "program": "our DFT code", "energy_above_hull_meV_per_atom": 0, "magnetic_order": "none"}, "notes_on_the_results": {"notes": ["Within 1.5 eV of the Fermi level the density of states, per eV and atom and averaged over about 0.1 eV, is highest (0.33) at −0.35 eV. Within 1.5 eV of the Fermi level it is lowest (0.16) at the upper end of that range.", "The rest of the states lies in shells that aren't named, such as most elements' outer s, or in no orbital, as between the atoms. At the Fermi level it is so large that the named shells are a poor description. Most metals' empty p shells aren't projected on, so their neighbours' counts and shares take in part of that weight."]}, "run_times": {"this_property": ["Our DFT code, r²SCAN single point with density of states (5 atoms, 700 k-points, 3,888-point k-mesh for the density of states): 22 s on 4 vCPUs (AMD EPYC)."]}}